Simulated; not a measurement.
{"formula": "BaSrAg2Te2F2", "space_group": "P4mm", "property": "second-order optical susceptibility", "method": {"name": "r²SCAN perturbation theory to third order, for the electrons at low frequency with the ions held", "program": "The DFT code, with our own scripts for the figures over directions", "known_error": "In our tests on 17 crystals with gaps over 1.5 eV in r²SCAN, a main entry was typically 15% from the one measured with infrared light and at worst 3 times it, in NaNO₂, and small entries were far rougher."}, "notes": ["The response has local fields but no excitons, and keeps r²SCAN's own gap, which is about 1.9 eV on its k-mesh, though a mesh can miss the band edges.", "d is half of χ⁽²⁾, in Voigt's notation with x, y and z along a, b and c. Symmetry, and Kleinman's at low frequency, gives the entries that aren't listed, and all change sign in the inverted crystal.", "A powder's d is Kurtz and Perry's root mean square over orientations, which ignores phase matching. The largest d is a size, without its sign.", "Miller's ratio is the powder's d over the cube of the mean linear susceptibility.", "The values leave out spin–orbit coupling.", "The remaining notes are on the crystal's structure and ground state.", "r²SCAN puts Cu's and Ag's filled d levels too high, so such a compound's gap is typically 0.6 to 1.1 eV too narrow, and can close.", "With spin–orbit coupling a gap in r²SCAN is usually too narrow, so it needn't be nearer the real one than the gap without."], "values": {"powder_d_pm_per_V": 3.0, "largest_d_with_pump_and_harmonic_polarised_alike_pm_per_V": 3.49, "light_polarised_for_that_d": "at θ = 56° from z, at any φ", "d_pm_per_V": {"d31": -3.14, "d33": 0.78}, "refractive_indices_for_light_polarised": {"across c": 2.48, "along c": 2.182}, "miller_ratio_pm_per_V": 0.029}, "structure": {"cell": {"a": 4.439, "c": 9.715}, "sites": [["Ag", "2c", 0.5, 0, 0], ["Ba", "1a", 0, 0, 0.3634], ["Sr", "1b", 0.5, 0.5, 0.6436], ["Te", "1a", 0, 0, 0.8091], ["Te", "1b", 0.5, 0.5, 0.1925], ["F", "2c", 0.5, 0, 0.5159]], "relaxed_in": "r²SCAN", "starting_structure": "a calculated one from the Open Quantum Materials Database"}, "ground_state": {"method": "r²SCAN", "program": "dft", "energy_above_hull_meV_per_atom": 7, "magnetic_order": "none"}, "run_times": {"this_property": ["r²SCAN DFPT Raman tensors and χ⁽²⁾ with their ground state (8 atoms, 75 k-points, 256-point k-mesh for the density and further k-points of its own for the field's response): 4.1 min on 16 vCPUs (Intel Xeon)."]}}